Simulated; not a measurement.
{"formula": "Mg2Rh5ZnAs2", "space_group": "P4/mbm", "property": "orbital make-up of the electronic states", "method": {"name": "r²SCAN, with Löwdin's projections of the states", "program": "our DFT code", "known_error": "In our tests on 61 crystals, our DFT code and VASP agreed within 0.05 eV on a centre and 1 point on a share nine times in ten, but another choice of orbitals often changes a share by 10 to 60% of itself, and typically moves a centre by 0.1 eV, or by 0.3 for an early metal's d and 0.7 for a metal's p."}, "notes": ["Our DFT code projects the states on free atoms' orbitals, made orthogonal by Löwdin's method, and our own script averages over energy, so counts and shares are approximate.", "A shell's centre is the mean energy of the middle 80% of its filled states, over all its element's atoms, and its marks are the means around their 10% and 90% points. Its count includes its share of the bonds, so a formally empty shell has one too.", "In our tests against measurement (in arXiv:1505.05245 and arXiv:2007.11150), r²SCAN put the d states of Zn and Cd 1.6 to 3.2 eV too high.", "Energies are from the Fermi level, and states are counted down to −12 eV, or −17 for Zn 3d, As 4s and As 4p. A shell may have gaps between its marks, so its centre is a mean and needn't be a level. Weight in a distant band can pull a mark far out, and the centre too.", "Densities of states are of both spins, and are converged to about 5%, except beside narrow peaks and in dips. Those at the Fermi level are averaged over about 0.1 eV, so beside a steep edge they take in its tail.", "The rest of the states lies in shells that aren't named, such as most elements' outer s, or in no orbital, as between the atoms. Most metals' empty p shells aren't projected on, so their neighbours' counts and shares take in part of that weight."], "structure": {"cell": {"a": 9.398, "c": 3.442}, "sites": [["Mg", "4g", 0.1696, 0.6696, 0], ["Rh", "2c", 0, 0.5, 0.5], ["Rh", "8j", 0.072, 0.2019, 0.5], ["Zn", "2a", 0, 0, 0], ["As", "4g", 0.368, 0.868, 0]], "relaxed_in": "r²SCAN", "starting_structure": "a calculated one from the Alexandria database"}, "values": {"filled_shells": {"Rh 4d": {"electrons_per_atom": 8.5, "centre_eV": -2.7, "lower_mark_eV": -5.3, "upper_mark_eV": -1.1}, "Zn 3d": {"electrons_per_atom": 10.0, "centre_eV": -7.24, "lower_mark_eV": -7.4, "upper_mark_eV": -6.7}, "As 4s": {"electrons_per_atom": 1.6, "centre_eV": -13.06, "lower_mark_eV": -13.9, "upper_mark_eV": -7.6}, "As 4p": {"electrons_per_atom": 3.6, "centre_eV": -5.67, "lower_mark_eV": -7.3, "upper_mark_eV": -2.2}}, "states_at_the_fermi_level_per_eV_per_atom": 0.27, "mean_states_per_eV_per_atom_in_ranges_from_the_fermi_level": {"−1.5 to 0 eV": 0.63, "−0.3 to 0 eV": 0.27, "0 to 0.3 eV": 0.26, "0 to 1.5 eV": 0.42}, "shares_at_the_fermi_level_percent": {"Rh 4d": 59, "As 4p": 12, "As 4s": 3, "the rest": 25}, "states_at_the_fermi_level_per_eV_per_atom_of_its_element": {"Rh 4d": 0.33, "Zn 3d": 0.007, "As 4s": 0.047, "As 4p": 0.16}}, "ground_state": {"method": "r²SCAN", "program": "our DFT code", "energy_above_hull_meV_per_atom": 79, "magnetic_order": "none"}, "notes_on_the_results": {"notes": ["Within 1.5 eV of the Fermi level the density of states, per eV and atom and averaged over about 0.1 eV, is highest (1.24) at the lower end of that range. Within 1.5 eV of the Fermi level it is lowest (0.25) at +0.10 eV."]}, "run_times": {"this_property": ["Our DFT code, r²SCAN single point with density of states (20 atoms, 160 k-points, 931-point k-mesh for the density of states): 54 s on 16 vCPUs (Intel Xeon)."]}}